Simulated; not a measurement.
{"title": "Diffusion of B through Ni₂Al₃, as an interstitial", "series": ["B in intermetallic compounds, between the sites", "Light impurities in Ni₂Al₃, between the sites"], "method": "Plane-wave PAW DFT in VASP 6.6.1, in a neutral periodic cell of the ideal crystal, of fixed size, with no spin–orbit coupling. The supercells have no spin, though PBEsol tested the guest's main structures for a moment. The learned potentials PET-MAD-S 1.6 and PET-OMat-S 1.0 proposed structures and shaped the optimiser's steps, and give none of the values. r²SCAN relaxed them with quicker settings: a coarse 2×2×2 k-mesh, a smearing of 0.2 eV, a cutoff of 400 eV, and softer PAW datasets, some with fewer semicore shells. Those also gave the guest's force constants, by central differences with the host held still. Its final energies are single points at 500 eV, with the recommended or harder datasets, on a 5×5×5 mesh in the coarse mesh's density (Harris's energy), extrapolated from a smearing of 0.1 eV to none. For those each structure was given any symmetry that it had within 0.1 Å, and stretched to those datasets' lattice, which was relaxed at 800 eV. r²SCAN+rVV10, PBEsol and RPBE gave single points at those structures on the coarse mesh, stretched to each one's own lattice (for r²SCAN+rVV10 only to first order, by the pressure), and take r²SCAN's correction for the mesh and its force constants. Each relaxed its own gases and elements.", "search": "Between them the potentials found 32 forms and tried 192 paths. r²SCAN's runs on those that could matter numbered 113 for single points, 9 for relaxations and 11 for searches for saddles. Each new saddle that converged was followed down to its ends. Twenty random cases were searched again, harder and from another seed but with the same potentials. They gave no path that was over 0.02 eV (1%) lower. The guest may push out a host atom that stays near, but the crystal has no other defect. In a real film, grain boundaries are often much faster than the lattice.", "definitions": "A migration barrier is the highest saddle of the lowest path found on which the guest can travel without end in those directions, over its lowest form. Directions are on the conventional cell's three axes. The diffusivity is a lone interstitial's, from harmonic transition-state theory for each hop found, summed over the crystal's network of them. It counts only the guest's own vibrations, and leaves out the host's, tunnelling, recrossing, expansion, melting and changes of phase. The theory fails where a barrier is under a few kT, and an error of 0.1 eV is 0.75 decades at 400 °C. The activation energy and D₀ are those of the tangent to ln D against 1/kT. The permeability is the interstitials' steady flux times a film's thickness, with 1 bar of each named gas on one side and no guest on the other. It assumes a dilute solution, surfaces in equilibrium with the gases, and that no compound of the guest forms, so under a reactive gas it's only a coefficient, to be scaled down to the guest's real activity. A relaxation volume is the defect's swelling of the crystal at a fixed shape: the rise in the cell's pressure times its volume, over the bulk modulus for an even scaling of the perfect crystal. A free crystal's can differ much where the crystal is anisotropic or its atoms shift under pressure, and a small one even in sign. The strain energy is roughly what the even swelling would release, and hasn't been taken off.", "known_errors": "The main method was set against measurements of B, C, N or O in compounds: 1 of its activation energies was off by 8% (0.17 eV too high). That had too few cases for a verdict. Any other quantity here is unchecked. In tests, a still finer mesh moved barriers by up to 0.04 eV (3%) in eight cases, harder datasets at 600 eV by up to 0.01 eV (1%) in six, and a self-consistent density by as much in five. The fine mesh's own correction can be 0.2 eV (about 10%), so the path that the coarse one chose may not be quite the lowest. The cell's size wasn't tested. Relaxation volumes come from the coarse mesh, and were up to 12% off for five interstitials, and probably about 20% for copper's vacancy, though one doubtful test gave 50%. A hop that seemed to lie well under the highest had only one single point, which can miss its top.", "doubts": ["Some of these results are doubtful; see the notes after them."], "host": {"name": "Ni₂Al₃", "structure": "Ni₂Al₃ type", "space_group": "P-3m1 (164)", "r²SCAN lattice constants, Å": [4.002, 4.001, 4.866], "r²SCAN bulk modulus, under a uniform stretch with no relaxation, GPa": 145, "supercell": "90 sites, about 12 Å or more from their images", "formation energy, eV per atom": {"r²SCAN": -0.65, "r²SCAN+rVV10": -0.64, "PBEsol": -0.62, "RPBE": -0.6}, "r²SCAN mean Bader charges, e": {"Ni": -2.64, "Al": 1.76}}, "traps": "In r²SCAN, the Al vacancy binds this guest by 2.83 eV. In r²SCAN, the Ni vacancy binds this guest by 1.34 eV. Such traps lower the effective diffusivity, but not the steady permeation by interstitials.", "values": {"migration barrier within the (0 0 1) plane, eV": {"static": {"r²SCAN": 0.88, "r²SCAN+rVV10": 0.93, "PBEsol": 0.78, "RPBE": 0.66}, "with zero-point energies": {"r²SCAN": 0.88, "r²SCAN+rVV10": 0.93, "PBEsol": 0.79, "RPBE": 0.66}}, "agreement": "r²SCAN, r²SCAN+rVV10, PBEsol and RPBE put the lowest static barrier from 0.66 to 0.93 eV, a spread of 31% of r²SCAN's value.", "directions": "No way in all three dimensions was established.", "diffusivity in the fastest direction": {"direction, in r²SCAN at 400 °C": "within the (0 0 1) plane", "log₁₀ D, with D in m²/s": {"100 °C": {"r²SCAN": -18.8, "r²SCAN+rVV10": -19.4, "PBEsol": -17.5, "RPBE": -15.9}, "400 °C": {"r²SCAN": -13.5, "r²SCAN+rVV10": -13.9, "PBEsol": -12.9, "RPBE": -12.0}, "800 °C": {"r²SCAN": -11.1, "r²SCAN+rVV10": -11.3, "PBEsol": -10.7, "RPBE": -10.1}}, "activation energy at 400 °C, eV": {"r²SCAN": 0.87, "r²SCAN+rVV10": 0.92, "PBEsol": 0.77, "RPBE": 0.65}, "log₁₀ D₀ at 400 °C, with D₀ in m²/s": {"r²SCAN": -7.0, "r²SCAN+rVV10": -7.0, "PBEsol": -7.1, "RPBE": -7.1}}, "log₁₀ of the permeability in the fastest direction, in atoms m⁻¹ s⁻¹": {"under B₂H₆ and H₂": {"100 °C": {"r²SCAN": -5.8, "r²SCAN+rVV10": -4.2, "PBEsol": -2.5, "RPBE": -3.4}, "400 °C": {"r²SCAN": 9.3, "r²SCAN+rVV10": 10.2, "PBEsol": 11.1, "RPBE": 10.6}, "800 °C": {"r²SCAN": 16.5, "r²SCAN+rVV10": 17.0, "PBEsol": 17.6, "RPBE": 17.3}}}}, "the lowest form, in r²SCAN": {"form": "The guest is on a site of Ni, 0.02 Å from its centre. An atom of Ni (3.9 Å from the guest) lies off the sites, or shares one.", "guest's nearest atoms' distances, Å": {"Al": [2.4, 2.41, 2.42, 2.43, 2.43, 2.54, 2.58, 2.58], "Ni": [2.65, 2.67, 2.67]}, "guest's Bader charge, e": -2.16, "guest's Bader volume, Å³": 19.1, "quanta of the guest's vibrations, meV": [34, 35, 39], "relaxation volume, Å³": -1.9, "strain energy of the fixed cell, eV": 0.0, "atoms around the guest (x y z from it, Å)": "Al -0.02 0.01 2.40; Al -2.02 1.17 -0.63; Al 0.03 -0.02 -2.42; Al -0.02 -2.31 -0.73; Al 1.99 1.18 -0.73; Al 2.02 -1.17 0.99; Al -2.06 -1.18 1.00; Al -0.01 2.38 1.00; Ni 1.95 -1.12 -1.41; Ni -1.98 -1.09 -1.42; Ni -0.04 2.26 -1.42"}, "the highest saddle for travel within the (0 0 1) plane, in r²SCAN": {"on a hop in which": "the guest moves 2.18 Å, an atom of Al moves 1.87 Å and an atom of Al moves 1.02 Å", "form": "The guest lies 1.23 Å from the nearest site, which is one of Al. Site with no atom of its own within 0.7 Å: Al (1.2 Å from the guest). An atom of Al (2.1 Å from the guest) lies off the sites, or shares one.", "guest's nearest atoms' distances, Å": {"Ni": [1.94, 2.14, 2.36], "Al": [2.07, 2.17, 2.37]}, "guest's Bader charge, e": -1.21, "guest's Bader volume, Å³": 13.6, "quanta of the guest's vibrations across the path, meV": [43, 69], "relaxation volume, Å³": 5.6, "strain energy of the fixed cell, eV": 0.01, "atoms around the guest (x y z from it, Å)": "Ni -1.77 -0.03 0.80; Al 0.90 1.81 -0.42; Ni 2.03 0.01 0.70; Al 0.19 -1.25 1.76; Ni 0.20 1.17 2.04; Al -1.73 0.05 -1.63; Al 2.26 -0.07 -1.71; Ni 0.23 1.21 -2.62; Al -1.75 -2.31 -0.21; Al 2.16 -2.33 -0.21; Al -1.77 2.36 1.43"}, "path": {"about": "These hops can be repeated without end, with any steps between forms that differ by under 0.35 Å, which are taken to have no barrier and aren't listed. Energies here are r²SCAN's with the quicker settings, which can be 0.1 eV or more off, over form A, which is the lowest. A form with no energy wasn't fully relaxed in DFT, and its shape may be a learned potential's. A is in none of these hops, so the barrier includes their forms' height over it, and reaching them from A may cost more.", "forms": {"A": {"energy, eV": 0.0, "form": "The guest is on a site of Ni, 0.02 Å from its centre. An atom of Ni (3.9 Å from the guest) lies off the sites, or shares one.", "guest's nearest atoms' distances, Å": {"Al": [2.4, 2.41, 2.42, 2.43, 2.43, 2.54, 2.58, 2.58], "Ni": [2.65, 2.67, 2.67]}}, "B": {"energy, eV": 0.13, "form": "The guest lies 1.22 Å from the nearest site, which is one of Al. Site with no atom of its own within 0.7 Å: Al (1.2 Å from the guest). An atom of Al (2.2 Å from the guest) lies off the sites, or shares one.", "guest's nearest atoms' distances, Å": {"Ni": [2.09, 2.09, 2.09], "Al": [2.18, 2.42, 2.42, 2.42]}}, "C": {"energy, eV": 0.6, "form": "The guest is on a site of Al, 0.4 Å from its centre. An atom of Al (2.3 Å from the guest) lies off the sites, or shares one.", "guest's nearest atoms' distances, Å": {"Ni": [2.06, 2.19, 2.3, 2.63, 2.63], "Al": [2.31, 2.39, 2.65, 2.65]}}}, "hops": [{"from": "B", "to": "C", "in which": "the guest moves 2.18 Å, an atom of Al moves 1.87 Å and an atom of Al moves 1.02 Å", "top, eV": 0.87}, {"from": "C", "to": "B", "in which": "the guest moves 2.18 Å, an atom of Al moves 1.87 Å and an atom of Al moves 1.02 Å", "top, eV": 0.87}]}, "notes_on_the_results": {"doubts": ["In the lowest interstitial at least one of the host's atoms has left its own site, which may take a high barrier. The values assume that such an atom stays near, though it may go off altogether and leave the guest with a vacancy. By the quicker settings, the guest in the undisturbed crystal lies about 0.5 eV higher, and would have a higher solution energy, a stronger binding to vacancies and perhaps a lower barrier, by up to that much."]}, "run_times": ["a perfect crystal, relaxed in r²SCAN in VASP, 5 runs (1 to 12 atoms): 50 to 690 s each on 32 vCPUs (AMD EPYC, Intel Xeon).", "a perfect crystal, relaxed in PBEsol in VASP, 4 runs (1 to 12 atoms): 27 to 239 s each on 32 vCPUs (AMD EPYC, Intel Xeon).", "a perfect crystal, relaxed in RPBE in VASP, 4 runs (1 to 12 atoms): 27 to 380 s each on 32 vCPUs (AMD EPYC).", "a perfect crystal, relaxed in r²SCAN+rVV10 in VASP, 4 runs (1 to 12 atoms): 52 to 560 s each on 32 vCPUs (AMD EPYC, Intel Xeon).", "a reference gas, relaxed in r²SCAN in VASP, with its vibrations, 2 runs (2 to 8 atoms): 197 to 926 s each on 16 vCPUs (AMD EPYC).", "a reference gas, relaxed in PBEsol in VASP, with its vibrations, 2 runs (2 to 8 atoms): 195 to 347 s each on 16 vCPUs (AMD EPYC).", "a reference gas, relaxed in RPBE in VASP, with its vibrations, 2 runs (2 to 8 atoms): 90 to 338 s each on 16 vCPUs (AMD EPYC).", "a reference gas, relaxed in r²SCAN+rVV10 in VASP, with its vibrations, 2 runs (2 to 8 atoms): 550 to 2,376 s each on 16 vCPUs (AMD EPYC).", "single points in r²SCAN and r²SCAN+rVV10 in VASP, with Bader charges by critic2, and r²SCAN's levels on the fine mesh, 5 runs (90 to 91 atoms): 1,372 to 3,734 s each on 32 vCPUs (AMD EPYC, Intel Xeon).", "a PBEsol single point in VASP, on the coarse mesh, 5 runs (90 to 91 atoms): 414 to 890 s each on 16 vCPUs (AMD EPYC, Intel Xeon).", "a RPBE single point in VASP, on the coarse mesh, 5 runs (90 to 91 atoms): 296 to 461 s each on 16 vCPUs (AMD EPYC, Intel Xeon).", "a search for forms and paths with the learned potential PET-MAD-S 1.6, which only proposes structures (91 atoms): 2,066 s on 8 vCPUs (Intel Xeon).", "a search for forms and paths with the learned potential PET-OMat-S 1.0, which only proposes structures (91 atoms): 1,797 s on 8 vCPUs (AMD EPYC).", "the choice of the next runs, with any further paths from the learned potential PET-MAD-S 1.6, 25 runs: 2 to 259 s each on 4 vCPUs (AMD EPYC, Intel Xeon).", "a r²SCAN single point in VASP, to screen a proposed structure, 113 runs (91 atoms): 305 to 1,393 s each on 16 vCPUs (AMD EPYC, Intel Xeon).", "a r²SCAN relaxation in VASP, with the guest's force constants, 9 runs (91 atoms): 724 to 1,383 s each on 32 vCPUs (AMD EPYC, Intel Xeon).", "a r²SCAN search for a saddle in VASP, with the guest's force constants and a descent to its ends, 10 runs (91 atoms): 1,140 to 7,028 s each on 32 vCPUs (AMD EPYC, Intel Xeon).", "a r²SCAN search for a saddle in VASP, from an elastic band, with the guest's force constants and a descent to its ends (91 atoms): 10,626 s on 32 vCPUs (AMD EPYC).", "PBEsol single points in VASP, with and without spin, 2 runs (91 atoms): 706 to 862 s each on 16 vCPUs (AMD EPYC)."]}